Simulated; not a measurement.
{"fragment": "CH2CHI", "formula": "C2H3I", "face": "Co(0001)", "about": "Part of a network of reactions for the thermal atomic layer deposition of Co on itself. The slab was cut from the crystal at rev-vdW-DF2's lattice (a = 2.478, c = 4.003 Å), and is 6.0 Å thick, with its lowest 50% of atoms held. It's a magnet in rev-vdW-DF2, with up to 1.7 μB on an atom, and the learned potentials that proposed its structures take no spin. In rev-vdW-DF2's tests of this slab with Cl, CO and an adatom, a finer k-mesh than the energies' moved an energy of adsorption by up to 0.02 eV (1.2%), a wider cell (where the site was the same) by 0.01 eV (0.7%), and more held layers by 0.02 eV (0.9%), where the percentages are of those energies' mean size. r²SCAN+rVV10 makes the clean slab a stronger magnet than rev-vdW-DF2 does (1.80 μB an atom against 1.67), and can stand apart on it: counted from CH₄ and H₂, it puts a C atom 0.67 eV higher, against at most 0.13 on the pure metals without spin.", "method": "Plane-wave PAW DFT. rev-vdW-DF2 made the structures and vibrations, from starts that learned potentials proposed, and r²SCAN+rVV10, optB88-vdW and RPBE are single points on those structures. optB88-vdW is close kin to rev-vdW-DF2, so their agreement shows little, and RPBE has no dispersion, so it binds large fragments too weakly. A star marks what is adsorbed. Each fragment is alone in its cell on a clean face, where a film that grows is crowded and rough. Energies are electronic, with no zero-point energy unless they say so. The slab is Co64, with its lowest 32 atoms held, in a cell of 0.85 nm² by 22.5 Å, with a dipole correction. Its k-mesh is 2×2 shifted for structures and 3×3 shifted for energies, which are extrapolated from a Gaussian smearing of 0.2 eV. Each energy had a search for lower electronic states. rev-vdW-DF2's also tested for a magnet, and the other methods have spin only where it found one. Free molecules and solids were relaxed in rev-vdW-DF2 too, in cells and meshes of their own, and each method has one cutoff for them and the slab. Atoms count as bonded within 1.22 times the sum of their covalent radii plus 0.1 Å, and hollows of different stacking aren't told apart. Wavenumbers are with the slab held still, so by the reduced mass the stretch of a bond to one of its atoms is too low, by up to about half where that atom is much the lighter.", "search": "The learned potential PET-MAD relaxed 112 starts, which were made by docking it at random sites. Another learned potential relaxed 144 more starts. DFT relaxed 4 of the proposed structures.", "known_errors": ["Against 9 binding energies of H, O and small molecules on Ru, Rh and Ir, derived from measurements, the mean absolute error was 0.33 eV (29% of the mean size) in rev-vdW-DF2, 0.49 (43%) in r²SCAN+rVV10, 0.33 (29%) in optB88-vdW and 0.29 (25%) in RPBE. In rev-vdW-DF2, all of them were too strong. RPBE's error is mostly that of NH₃ and two alkanes, which it binds too weakly or not at all. In rev-vdW-DF2, 7 differences between them of over 0.2 eV (0.61 on average) were 25% off, and 100% had the right sign. So rev-vdW-DF2 missed our pass mark (0.2 eV and 25%, with differences under 50% off and 85% right in sign). Trends between faces are barely tested. No measured case had a halogen, a precursor or a large ligand, or was on Mo or a compound.", "A random 75 early fragments were searched again, about three times as hard and from another seed. In rev-vdW-DF2 that found a state over 0.1 eV lower (3% of a mean formation energy) in 6 of them, by at most 0.8 eV. The larger ones among them had had about 50 to 65 starts on PET-MAD, where later ones have 112."], "first_starts_that_became_something_else_on_PET-MAD": {"CH2CH* + I*": 100, "CH2C* + H* + I*": 8, "C2H2* + H* + I*": 4}, "outcome": "No minimum was found in which it stays whole. In rev-vdW-DF2 the lowest of its starts relaxed to CH2CH* + I*.", "run_times": ["a search for a fragment's poses with the learned potential PET-MAD (70 atoms): 281 s on 16 vCPUs (AMD EPYC).", "relaxations with a learned potential, and not DFT (70 atoms): 23 s on one shared H100.", "rev-vdW-DF2 relaxation of a slab, 5 runs (64 to 70 atoms): 82 to 1,034 s each on 16 vCPUs (AMD EPYC, Intel Xeon).", "rev-vdW-DF2 single point on a slab, with a search for lower electronic states, 2 runs (64 atoms): 138 to 294 s each on 16 vCPUs (Intel Xeon).", "r²SCAN+rVV10 single point on a slab, with a search for lower electronic states (64 atoms): 241 s on 16 vCPUs (AMD EPYC).", "optB88-vdW single point on a slab, with a search for lower electronic states (64 atoms): 277 s on 16 vCPUs (Intel Xeon).", "RPBE single point on a slab, with a search for lower electronic states (64 atoms): 124 s on 16 vCPUs (AMD EPYC)."]}